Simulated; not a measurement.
{"formula": "MgGa2O4", "space_group": "P4_122", "property": "dielectric response", "method": {"name": "r²SCAN perturbation theory, at 0 K", "program": "dft", "known_error": "In our tests against measurements, in r²SCAN, electronic permittivities of main-group and closed-shell compounds were typically 4% too high (65 crystals), and static ones under 20 were 4% off (85, mostly measured at room temperature)."}, "notes": ["The indices and the reflectance, at normal incidence, hold well below the gap and above the vibrations, and the polarisability is by Clausius and Mossotti's relation. A single permittivity is a mean over directions, and the single index and the reflectance follow from the mean electronic permittivity. The principal indices are listed lowest first, and the birefringence is their spread.", "Tensors have x along a and y in the plane of a and b, and a Born tensor is that of the atom at its site's listed position, with a row for each direction of the field. An element's sites are numbered in the structure's order.", "The listed frequencies are harmonic, at Γ and transverse, with each degenerate set given once. Stability away from Γ wasn't calculated.", "The static permittivity is for a cell that keeps its shape, so it leaves out any part from a piezoelectric strain.", "The remaining notes are on the crystal's structure and ground state.", "The gap in r²SCAN is typically 20 to 30% too narrow, by our tests."], "values": {"static_permittivity": 9.56, "electronic_permittivity": 3.56, "ionic_permittivity": 6.0, "refractive_index": 1.89, "principal_refractive_indices": [1.887, 1.888, 1.888], "birefringence": 0.001, "reflectance_below_the_gap": 0.094, "electronic_polarisability_Å3_per_formula_unit": 7.77, "static_permittivity_tensor": [[9.53, 0, 0], [0, 9.53, 0], [0, 0, 9.63]], "electronic_permittivity_tensor": [[3.56, 0, 0], [0, 3.56, 0], [0, 0, 3.56]], "born_charges_e": [{"site": "Mg", "mean": 2.05, "tensor": [[2.12, 0, 0.02], [0, 1.97, 0], [0.02, 0, 2.05]]}, {"site": "Ga1", "mean": 3.21, "tensor": [[3.02, 0, -0.01], [0, 3.41, 0], [-0.04, 0, 3.21]]}, {"site": "Ga2", "mean": 2.93, "tensor": [[2.94, -0.03, 0.13], [-0.03, 2.94, -0.13], [-0.1, 0.1, 2.93]]}, {"site": "O1", "mean": -2.02, "tensor": [[-2.41, -0.2, -0.37], [-0.22, -1.81, -0.02], [-0.35, -0.02, -1.85]]}, {"site": "O2", "mean": -2.08, "tensor": [[-1.76, 0.2, -0.03], [0.17, -2.22, -0.33], [-0.04, -0.35, -2.24]]}], "infrared_active_frequencies_cm-1": [158, 160, 189, 200, 209, 215, 217, 244, 278, 287, 335, 345, 348, 382, 400, 412, 415, 423, 432, 442, 449, 470, 495, 513, 540, 560, 588, 605, 611, 689, 722], "permittivity_that_each_adds": [0.03, 0.02, 0.0, 0.1, 0.0, 0.17, 0.09, 0.08, 0.18, 0.04, 0.02, 0.0, 0.73, 0.29, 0.99, 0.2, 0.71, 0.07, 0.28, 0.98, 0.19, 0.03, 0.0, 0.0, 0.01, 0.15, 0.51, 0.13, 0.0, 0.01, 0.01], "other_optical_frequencies_cm-1": [137, 146, 151, 189, 192, 208, 252, 263, 309, 328, 336, 355, 362, 412, 421, 424, 431, 441, 495, 504, 533, 535, 549, 562, 564, 588, 589, 637, 717, 736], "highest_polar_longitudinal_frequency_cm-1": 748}, "measured": ["Measured on Mg(GaO2)2 (alloy, Fd-3m): highest zone-centre phonon 752.2 cm⁻¹ (Raman).", "Measured on Mg(GaO2)2 (alloy, Fd-3m): highest zone-centre phonon 744 cm⁻¹ (Raman).", "Measured on MgGa2O4 (spinel, Fd-3m): refractive index 1.869 (single crystal, at 800 nm, ellipsometry).", "Measured on MgGa2O4 (spinel, Fd-3m): refractive index 2 (single crystal, at 300 nm, ellipsometry).", "Measured on MgGa2O4 (spinel, Fd-3m): static permittivity 11.7.", "Measured on MgGa2O4 (spinel, Fd-3m): static permittivity 9.3 (maximum value among ceramics).", "Measured on Mg(GaO2)2 (alloy, Fd-3m): static permittivity 9.4 (microwave Hakki-Coleman resonator)."], "structure": {"cell": {"a": 5.849, "c": 8.264}, "sites": [["Mg", "4a", 0, 0.2448, 0], ["Ga", "4b", 0.5, 0.2427, 0], ["Ga", "4c", 0.2533, 0.2533, 0.375], ["O", "8d", 0.0106, 0.2579, 0.751], ["O", "8d", 0.258, 0.4865, 0.9899]], "relaxed_in": "r²SCAN", "starting_structure": "a calculated one from the Open Quantum Materials Database"}, "ground_state": {"method": "r²SCAN", "program": "dft", "energy_above_hull_meV_per_atom": 0, "magnetic_order": "none"}, "notes_on_the_results": {"notes": ["Of the 6.00 that the ions add to the mean permittivity, 0.99 comes from the vibration at 400 cm⁻¹ (kinetic energy 59% O, 24% Mg and 17% Ga), 0.98 from that at 442 cm⁻¹ (52% O, 37% Mg and 11% Ga) and 0.73 from that at 348 cm⁻¹ (81% O and 14% Ga). The lowest vibration that adds 0.1 or more is at 215 cm⁻¹ (77% Ga and 14% O), and adds 0.17. The polar vibrations' mean frequency, weighted by what each adds and taken over inverse squares, is 376 cm⁻¹.", "The lowest optical vibration's kinetic energy is 89% Ga and 11% O, and the highest one's 100% O."]}, "run_times": {"this_property": ["r²SCAN DFPT Γ-point phonons, permittivity and Born charges with their ground state (28 atoms, 36 k-points, further k-points of its own for the field's response): 76 s on 16 vCPUs (AMD EPYC)."]}}